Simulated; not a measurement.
{"formula": "RaAmO3", "space_group": "R-3c", "property": "relaxed structure and formation energy", "method": {"name": "r²SCAN", "program": "dft", "known_error": "On compounds of Pa to Cm in our tests, with or without rVV10, it missed over 50 measured formation enthalpies by 0.07 to 0.08 eV per atom and 147 volumes by 2.2% on average."}, "notes": ["DFT took every step of the relaxation. No distortion of lower symmetry was looked for, except any that an order of spins or orbitals brings, so the crystal may be unstable against one.", "The values with spin–orbit coupling rest on a further run, with no atom moved and the spins started along c. All the others leave it out. With Pa to Cm we haven't tested the coupling's effect on the formation energy against measurement, and it can differ much between functionals and between programs.", "The hull is built from a list of measured and predicted phases of these elements, in the same method. Most of those were relaxed by a learned potential and then loosely by DFT, which in a few left the potential's cell as it was.", "In our tests the cohesive energies of Th to Cm missed by up to 1 eV per atom.", "The density takes Am's mass number as 243.", "The formation energy is relative to bcc Ra, distorted double hcp Am (antiferromagnetic in r²SCAN, unlike the real metal) and O₂ molecules.", "Nearly all the compounds of Am and Ra from which the hull is built are copies of like elements' compounds, so a missing competing phase is likelier than usual.", "A partly filled 5f shell has several states in r²SCAN, and a calculation can end in one that is up to 0.1 eV per atom above the lowest, with another gap and another ranking of the magnetic orders. In our tests against measurement, r²SCAN bound trivalent americium too weakly, by about 0.8 eV for each Am atom, and tetravalent by 0.4. So it can make americium divalent where it really isn't.", "The moments on americium are the spins alone, without the orbital moment, which opposes the spin and is usually as large or larger. The real moments on americium, and their order, may be quite different, or they may vanish.", "Radium and americium have no stable isotopes, so this crystal is radioactive.", "Its gap is called direct or indirect in the zone of the magnetic cell, which is twice as large as the crystal's primitive cell and folds its bands. r²SCAN puts the filled 5f levels of americium too high and the empty ones too low, so the real gap may be much wider than r²SCAN's, as it was by 1.5 to 2 eV in our tests of three dioxides.", "r²SCAN can choose the wrong magnetic order, or give one to a crystal that really has none."], "values": {"formation_energy_eV_per_atom": -3.024, "energy_above_hull_meV_per_atom": 0, "cohesive_energy_eV_per_atom": 5.48, "band_gap_eV": 0.73, "gap_is_direct": false, "least_direct_gap_eV": 0.87, "density_g_per_cm3": 9.94, "volume_Å3_per_atom": 17.28, "magnetic_order": "antiferromagnetic", "kind_of_order_is_decided_in_this_method": true, "net_moment_μB_per_formula_unit": 0.0, "formation_energy_with_spin_orbit_eV_per_atom": -3.104, "band_gap_with_spin_orbit_eV": 0.69, "dimensions_of_bonding": 3, "is_polar": false, "nearest_neighbours_Å": {"Am–O": 2.22, "Ra–O": 2.91}, "neighbours": {"Ra": "12 O (3 at 2.91, 6 at 3.13 and 3 at 3.36 Å) [RaO₁₂ cuboctahedron]", "Am": "6 O at 2.22 Å [AmO₆ octahedron]", "O": "2 Am at 2.22 Å (168° apart) and 4 Ra (1 at 2.91, 2 at 3.13 and 1 at 3.36 Å)"}, "shortest_distances_of_other_pairs_Å": {"Ra–Am": 3.81}, "lowest_mixture_of_other_formulas": [{"formula": "Ra4Am3O10", "space_group": "I4/mmm", "share_of_atoms": 0.85, "formation_energy_eV_per_atom": -2.965, "structure_is_by_analogy": true}, {"formula": "AmO2", "space_group": "Fm-3m", "share_of_atoms": 0.15, "formation_energy_eV_per_atom": -3.092}], "energy_above_that_mixture_meV_per_atom": -40}, "structure": {"cell": {"a": 6.266, "c": 15.247}, "sites": [["Ra", "6a", 0, 0, 0.25], ["Am", "6b", 0, 0, 0], ["O", "18e", 0.4637, 0, 0.25]], "relaxed_in": "r²SCAN", "before_relaxation": {"source": "a guess, made by putting other elements into another crystal's structure, with its cell estimated from like compounds, by learned potentials and a fit to DFT's volumes", "left_out_as_compressed": true, "compared_with": "the relaxed cell, which is over 3% larger"}}, "notes_on_the_results": {"notes": ["Through its 12 O, Ra shares faces with 6 Ra and 8 Am, and corners with 12 Ra. Through its 6 O, Am shares faces with 8 Ra, and corners with 6 Am (Am–O–Am 168°).", "Another structure of this formula, one built by analogy with a form of BaCeO₃, in space group Pnma, is level with the crystal, and has nearly the same volume.", "The relaxed crystal is itself among the listed phases, one built by analogy with a form of BaCeO₃.", "In its magnetic order, a distortion strains the crystal by up to 0.8% and shifts atoms by up to 0.06 Å, which is averaged out in the structure that is given. Before that averaging, Am has 6 O (2 at 2.17, 2 at 2.21 and 2 at 2.29 Å)."]}, "run_times": {"relaxation_and_ground_state": ["r²SCAN single point, 10 runs (spin-polarised): from 24 s to 4.3 min (both of those: 10 atoms, 4×4×4 k-mesh, light settings) on 4 vCPUs (Intel Xeon), summing to 15 min.", "r²SCAN single point, 9 runs (spin-polarised): from 22 s (20 atoms, 64 k-points, light settings) to 80 s (20 atoms, 120 k-points) on 16 vCPUs, summing to 7.0 min.", "r²SCAN relaxation, 5 runs (spin-polarised): from 74 s (10 atoms, 6×6×6 k-mesh, 2 steps) to 18 min (20 atoms, 120 k-points, 16 steps) on 16 vCPUs (Intel Xeon), summing to 32 min.", "r²SCAN single point with band energies, 3 runs (20 atoms, spin-polarised): from 31 s (36 k-points, bands at 14 k-points) to 2.3 min (120 k-points, bands at 141 k-points) on 16 vCPUs (Intel Xeon), summing to 3.8 min.", "r²SCAN+SOC single point with band energies (20 atoms, 36 k-points, bands at 14 k-points): 9.9 min on 16 vCPUs (Intel Xeon).", "Together these used 15 vCPU-hours."]}}